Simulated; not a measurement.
{"formula": "Mg30ZnNiO32", "space_group": "P4/mmm", "property": "refractive index and optical absorption", "method": {"name": "r²SCAN+U by independent particles, moved to HSE06's gap, without excitons, local fields, phonons or spin–orbit coupling", "program": "dft", "known_error": "We have no test on magnets, and in our tests on 54 other crystals with direct gaps over 1.2 eV, it missed the refractive index measured below the gap by 3% on average."}, "notes": ["In a magnet one shift for all transitions is crude, and those within an ion's own shell, which colour many such crystals, are missing.", "The onsets share the error of HSE06's gap. In our tests on 44 magnetic insulators of 3d metals, HSE06 missed the measured gap, mostly an edge of absorption, by 0.7 eV on average, and was usually too wide.", "The remaining notes are on the crystal's structure and ground state.", "In our tests on oxides of divalent Mn or Ni, the gap in r²SCAN with a U was mostly too narrow, by up to 1.8 eV.", "r²SCAN+U can choose the wrong magnetic order, or give one to a crystal that really has none."], "caution": "The crystal's structure or ground state is in some doubt; see the notes after the results.", "structure": {"cell": {"a": 8.41, "c": 8.413}, "sites": [["Mg", "1a", 0, 0, 0], ["Mg", "1b", 0, 0, 0.5], ["Mg", "2e", 0, 0.5, 0.5], ["Mg", "2f", 0, 0.5, 0], ["Mg", "4j", 0.2502, 0.2502, 0], ["Mg", "4k", 0.2506, 0.2506, 0.5], ["Mg", "8s", 0.2502, 0, 0.2501], ["Mg", "8t", 0.2507, 0.5, 0.2505], ["Zn", "1c", 0.5, 0.5, 0], ["Ni", "1d", 0.5, 0.5, 0.5], ["O", "2g", 0, 0, 0.2501], ["O", "2h", 0.5, 0.5, 0.2517], ["O", "4i", 0, 0.5, 0.2503], ["O", "4l", 0.2499, 0, 0], ["O", "4m", 0.2501, 0, 0.5], ["O", "4n", 0.2475, 0.5, 0], ["O", "4o", 0.2487, 0.5, 0.5], ["O", "8r", 0.2504, 0.2504, 0.25]], "relaxed_in": "r²SCAN+U (U = 2.4 eV on Ni)", "starting_structure": "a calculated one from the Materials Project"}, "values": {"refractive_index_at_long_wavelengths": 1.71, "electronic_permittivity": 2.93, "refractive_index_at_589_nm": 1.73, "birefringence_at_long_wavelengths": 0.005, "birefringence_at_589_nm": 0.006, "abbe_number": 61, "onset_of_direct_absorption_at_1_per_μm_eV": 5.6, "onset_above_band_gap_eV": 0.35, "onset_of_direct_absorption_at_10_per_μm_eV": 6.61, "direct_absorption_at_589_nm_per_μm": 0, "efficiency_of_an_ideal_solar_cell_0.5_μm_thick_by_direct_absorption_percent": 0.0}, "ground_state": {"method": "r²SCAN+U", "program": "dft", "energy_above_hull_meV_per_atom": 3, "magnetic_order": "ferromagnetic", "kind_of_order_is_decided_in_this_method": false}, "notes_on_the_results": {"notes": ["Every transition is moved up by 0.92 eV, which makes the least direct gap 5.53 eV, as in HSE06. The band gap in HSE06 is 5.25 eV, and without phonons nothing is absorbed between the two. The calculated cell is nearly 32 copies of a smaller one, whose bands it folds together, so the least direct gap here may be an indirect gap of that smaller cell.", "The transition across r²SCAN+U's least direct gap, at Γ in this cell's folded zone, is forbidden or nearly so: its Kane energy 2|p|²/m is under 0.01 eV. The first transition at that point whose mean Kane energy is 1 eV or more lies 0.85 eV higher.", "Some polarisation reaches 1 per μm at 5.58 eV, and at 5.89 eV all of them do, a spread of 0.31 eV. By axis, it is first reached at 5.89 eV across c and 5.58 eV along c.", "The remaining notes are on the crystal's structure and ground state.", "The magnetic order is undecided, since the lowest states are too close to rank with confidence. The spins lie 8.4 Å or more apart and hardly couple, so they would be paramagnetic at all but the lowest temperatures."]}, "run_times": {"this_property": ["HSE06 single point with band energies (64 atoms, 8 k-points, bands at 4 k-points, spin-polarised): 36 s on 32 vCPUs (AMD EPYC).", "r²SCAN+U single point with independent-particle optics (64 atoms, 96 k-points, 48-point k-mesh for the optics, 416 bands, k·p interpolation between the k-points, spin-polarised): 3.9 min on 16 vCPUs (Intel Xeon).", "r²SCAN+U single point with independent-particle optics (64 atoms, 96 k-points, 1 k-point for the optics, 107 empty bands, spin-polarised): 3.0 min on 16 vCPUs (Intel Xeon).", "Together these used 2.2 vCPU-hours."]}}